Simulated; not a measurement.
{"formula": "La2SiO5", "space_group": "C2/c", "property": "point defect", "of": {"defect": "O vacancy", "site": ["O", "8f", 0.0167, 0.0891, 0.8947]}, "method": {"name": "HSE06 supercell at one k-point, with the atoms held where r²SCAN left them after a search in PBEsol, and corrected for its size", "program": "VASP 6.6.1, with our DFT code for the band gap and the permittivities, and pydefect 0.10.1 for the correction", "known_error": "Seven anion vacancies' levels were 0.5 eV from measured ones on average."}, "notes": ["The remaining notes are on the crystal's structure and ground state.", "The gap in r²SCAN is typically 20 to 30% too narrow, by our tests."], "caution": "Some of these results are doubtful; see the notes after them.", "structure": {"cell": {"a": 14.846, "b": 7.052, "c": 11.072, "beta": 121.6}, "sites": [["La", "8f", 0.0369, 0.2495, 0.4628], ["La", "8f", 0.1461, 0.1235, 0.8313], ["Si", "8f", 0.1787, 0.4153, 0.3126], ["O", "8f", 0.0167, 0.0891, 0.8947], ["O", "8f", 0.0964, 0.5143, 0.1589], ["O", "8f", 0.118, 0.2203, 0.3124], ["O", "8f", 0.1913, 0.4448, 0.9386], ["O", "8f", 0.2067, 0.13, 0.6649]], "relaxed_in": "r²SCAN", "starting_structure": "a calculated one from the Alexandria database"}, "values": {"host_band_gap_eV": 6.28, "stable_charges": [2, 1, 0, -1, -2], "further_charges_may_be_stable": true, "transition_levels": [{"charges": "+2/+1", "above_valence_band_eV": 3.91, "below_conduction_band_eV": 2.38}, {"charges": "+1/0", "above_valence_band_eV": 4.87, "below_conduction_band_eV": 1.41}, {"charges": "0/-1", "above_valence_band_eV": 5.94, "below_conduction_band_eV": 0.34}, {"charges": "-1/-2", "above_valence_band_eV": 6.17, "below_conduction_band_eV": 0.11}]}, "ground_state": {"method": "r²SCAN", "program": "our DFT code", "energy_above_hull_meV_per_atom": 23, "magnetic_order": "none"}, "notes_on_the_results": {"notes": ["Charges from +2 to −2 were calculated, in a supercell of 96 atoms whose images lie 11.1 Å apart. There, at one mean-value k-point, away from Γ, VASP relaxed 13 defect structures with PBEsol, and then, with r²SCAN, the best at each charge that the defect held. A relaxation stops, often at its first step in the second functional, once it is predicted to gain under 4 meV more in the first or 8 meV in the second, and that gain is counted. One that runs out of steps may have up to 50 meV left. The size correction (after Kumagai and Oba) uses a static permittivity of 13 to 22 by axis. Of three sites it is on the one that is lowest at a charge of +2, by 0.34 and 0.62 eV in PBEsol. Its other charges were started only there, and on another site its levels may differ. Of the five sites that O has, only three were calculated.", "VASP then ran HSE06 on five of the defect's structures and on the perfect cell, with the atoms held. Those are the states that were stable in r²SCAN or might become so, and the hybrid hasn't tested any other charge. The valence-band top is the perfect cell's highest level, moved by r²SCAN's step from its k-point to the true top, and the gap of 6.3 eV is HSE06's by our DFT code.", "As the Fermi level rises through the gap, the defect's charge seems to go from +2 to +1, then 0, then −1, then −2. (+2/+1) lies 3.91 eV above the valence-band top and 2.38 eV below the conduction-band bottom. (+1/0) lies 4.87 eV above the valence-band top and 1.41 eV below the conduction-band bottom. (0/−1) lies 5.94 eV above the valence-band top and 0.34 eV below the conduction-band bottom. (−1/−2) lies 6.17 eV above the valence-band top and 0.11 eV below the conduction-band bottom.", "Counting from the valence-band top, the study from r²SCAN's energies, in the same gap, has (+2/+1) at 3.84 eV; (+1/0) at 4.88 eV; (0/−1) at 5.83 eV; (−1/−2) at 6.08 eV.", "At a charge of +2, its 4 nearest La (at first 2.38 to 2.47 Å away) move by 0.1 to 0.7 Å outwards. At a charge of +1, with one unpaired electron and 86% of the atoms' spin on four La, its 4 nearest La (at first 2.38 to 2.47 Å away) move by up to 0.3 Å outwards. At a charge of 0, its 4 nearest La (at first 2.38 to 2.47 Å away) move about 0.05 Å outwards. At a charge of −1, with one unpaired electron and 65% of the atoms' spin on three La, its 4 nearest La (at first 2.38 to 2.47 Å away) move by under 0.05 Å on average. At a charge of −2, its 4 nearest La (at first 2.38 to 2.47 Å away) move by under 0.05 Å on average.", "Much of the conduction-band bottom lies on La, whose 4f levels r²SCAN misplaces, so the defect's levels are less sure than usual. That near the conduction-band bottom, and at so high a charge, (−1/−2) may not lie in the gap at all, given the error of the correction for the cell's size.", "The study in r²SCAN has these doubts, which the hybrid hasn't tested. A separate search, for the crystal's neutral vacancies, which our DFT code relaxed from a learned potential's guesses, found this defect lower, with a formation energy at the valence-band top of 1.11 eV at a charge of 0, though perhaps on another site. So a stable charge or a level may be missing or wrong here.", "The charge −1 is stable by only 0.11 eV, which is within this method's error, so it may not be stable at all. HSE06 often makes so wide a gap too narrow, by a few tenths of an eV or, in the widest, by over 2 eV, so levels may lie further from one edge or both than is given, and one just inside the true gap may be missed.", "The remaining notes are on the crystal's structure and ground state.", "The crystal lies 23 meV per atom above another structure of this formula, one from the Materials Project in space group P2_1/c."]}, "run_times": {"this_property": ["Our DFT code, r²SCAN single point (32 atoms, 24 k-points): 18 s on 4 vCPUs (AMD EPYC).", "Our DFT code, HSE06 single point with band energies (32 atoms, 12 k-points, bands at 1 k-point): 3.1 min on 16 vCPUs (AMD EPYC).", "Our DFT code, r²SCAN single point with band energies (32 atoms, 45 k-points, bands at 4 k-points): 12 s on 16 vCPUs (AMD EPYC).", "Our DFT code, r²SCAN DFPT Γ-point phonons, permittivity and Born charges with their ground state (32 atoms, 24 k-points, further k-points of its own for the field's response): 1.7 min on 16 vCPUs (AMD EPYC).", "pydefect, finite-size charge corrections, 19 runs: 2 to 4 s each on 4 vCPUs (AMD EPYC), summing to 59 s.", "Its runs, timed or not, include those on the perfect crystal, and the semilocal search for the defect's structures."]}}